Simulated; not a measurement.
{"formula": "Rb3Sc3CrTe8", "space_group": "R-3m", "property": "magnetic ground state among collinear orders", "method": {"name": "r²SCAN+rVV10", "program": "dft", "known_error": "On metals of V to Ni other than oxides and halides in our tests, it told rightly whether a magnet has a net moment or is an antiferromagnet in 82 of 96, made strong magnets' net moments 14% too large on average, and gave moments to 13 of 22 that have no magnetic order. Its competing phases and elements may have used any of our builds. Put on one zero, their energies agreed within 0.13 meV per atom in nine of ten, but about one magnetic run in fifty ended in another state."}, "notes": ["The moments are spins alone, and a site's is that within a sphere whose radius is about 0.4 of its atom's shortest bond.", "A label such as Te2 counts that element's sites, in the structure's order.", "The values with spin–orbit coupling rest on a further run, with no atom moved and the spins started along c. All the others leave it out.", "Plain r²SCAN's moments in the antiferromagnetic metals that we tested were about right where the measured ones are large, but 1 to 2 μB too high where those are about 2 μB or less. Plain r²SCAN also gives moments, small or large, to many metals that have no magnetic order."], "caution": "Some of these results are doubtful; see the notes after them.", "values": {"magnetic_order": "antiferromagnetic", "kind_of_order_is_decided_in_this_method": true, "net_moment_μB_per_formula_unit": 0.0, "site_moments_μB": {"Cr": [3.2, -3.2], "Te2": [0.05, -0.05]}, "with_spin_orbit": {"sizes_of_spin_moments_μB": {"Cr": 3.2}}, "without_it_on_the_same_k_points": {"sizes_of_spin_moments_μB": {"Cr": 3.2}}, "list_of_orders": [{"order": "the ground state's order (spins opposed in 2/3 of the Cr–Cr pairs at 8.26 Å and 1/3 at 9.94 Å)", "energy_meV_per_magnetic_atom": -2.7}, {"order": "parallel spins", "energy_meV_per_magnetic_atom": 0}, {"order": "spins opposed in none of the Cr–Cr pairs at 8.26 Å and all at 9.94 Å", "energy_meV_per_magnetic_atom": 0.4}, {"order": "spins opposed in 2/3 of the Cr–Cr pairs at 8.26 Å and 2/3 at 9.94 Å", "energy_meV_per_magnetic_atom": 6.9}]}, "structure": {"cell": {"a": 8.255, "c": 26.164}, "sites": [["Rb", "9d", 0.5, 0, 0.5], ["Sc", "9e", 0.5, 0, 0], ["Cr", "3a", 0, 0, 0], ["Te", "6c", 0, 0, 0.269], ["Te", "18h", 0.1609, 0.8391, 0.062]], "relaxed_in": "r²SCAN+rVV10", "starting_structure": "a calculated one from the Alexandria database"}, "ground_state": {"method": "r²SCAN+rVV10", "program": "dft", "energy_above_hull_meV_per_atom": 44}, "notes_on_the_results": {"notes": ["By their coarse meshes of k-points, the list's energies can be several meV off.", "Spins are opposed in 2/3 of the Cr–Cr pairs at 8.26 Å and in 1/3 at 9.94 Å. The spins form alternating (101) layers, 6.9 Å apart. With its spins parallel, the net moment is 2.90 μB per formula unit, which counts the spin outside the spheres too.", "This is the lowest state found from six collinear starts. The list's distances and energies, per Cr, are from rougher runs with fewer k-points, on the structure relaxed from parallel spins. With the full k-points, and relaxed only where that promised a gain, this state lies 8.8 meV per Cr below parallel spins. Relaxing this order promised next to no gain, so its structure is the one to which the parallel start relaxed.", "The ground state's Fermi level lies about 0.5 eV below a gap of about 0.7 eV, with 2 holes between them for every 30 atoms.", "Spin–orbit coupling takes the ground state's density of states at the Fermi level from 0.16 to 0.21 per eV per atom."]}}